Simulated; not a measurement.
{"formula": "Ba8Bi3Sb2", "space_group": "Cmmm", "property": "electric field gradients and quadrupole couplings", "method": {"name": "r²SCAN+rVV10", "program": "dft", "known_error": "In our tests on 74 crystals, none a known magnet or with a U, 83 quadrupole couplings lay typically 10% from the measured ones, but small ones can be far off, and in four salts with nearly degenerate d orbitals Fe's Mössbauer splittings were mostly 1.6 to 3 times too large."}, "notes": ["The gradients are for atoms at rest. Vzz is the tensor's principal value of largest size. A coupling is the size of eQVzz/h, for the isotope's tabulated quadrupole moment Q (Stone, IAEA, INDC(NDS)-0833, 2021, and for Bi arXiv:2503.19488). A site's number counts its element's sites in the structure's order. The gradients are calculated with harder PAW data than usual, which can change the gradients at elements other than Bi by about a tenth.", "Spin–orbit coupling is left out, which can move the gradients at and beside Bi and Sb. In our tests it moved some heavy elements' by next to nothing, and Bi's in Bi₂Se₃ by over half.", "The gradients are those of the magnetic state, whose order, uneven filling of the orbitals or slight distortion can give a site a gradient or an asymmetry that the structure's symmetry forbids. Where it makes a site's atoms differ, the largest is given. An NQR line leaves out the hyperfine field of that order, which would split it."], "caution": "Some of these results are doubtful; see the notes after them.", "structure": {"cell": {"a": 11.921, "b": 16.852, "c": 5.933}, "sites": [["Ba", "4i", 0, 0.1304, 0], ["Ba", "4i", 0, 0.3838, 0], ["Ba", "8q", 0.2365, 0.3759, 0.5], ["Bi", "2c", 0.5, 0, 0.5], ["Bi", "4g", 0.2281, 0, 0], ["Sb", "4j", 0, 0.2387, 0.5]], "relaxed_in": "r²SCAN+rVV10", "starting_structure": "a calculated one from the Alexandria database"}, "values": {"sites": {"Ba1": {"Vzz_1e21_V_per_m2": 3.48, "asymmetry": 0.7, "isotope": "137Ba", "quadrupole_coupling_size_MHz": 19.9, "highest_NQR_line_MHz": 10.7}, "Ba2": {"Vzz_1e21_V_per_m2": -7.72, "asymmetry": 0.8, "isotope": "137Ba", "quadrupole_coupling_size_MHz": 44.1, "highest_NQR_line_MHz": 24.3}, "Ba3": {"Vzz_1e21_V_per_m2": -7.46, "asymmetry": 0.45, "isotope": "137Ba", "quadrupole_coupling_size_MHz": 42.6, "highest_NQR_line_MHz": 22.0}, "Bi1": {"Vzz_1e21_V_per_m2": -4.6, "asymmetry": 0.6, "Vzz_axis": "along b", "isotope": "209Bi", "quadrupole_coupling_size_MHz": 46.9, "highest_NQR_line_MHz": 7.59}, "Bi2": {"Vzz_1e21_V_per_m2": 9.98, "asymmetry": 0.58, "Vzz_axis": "along b", "isotope": "209Bi", "quadrupole_coupling_size_MHz": 102, "highest_NQR_line_MHz": 16.5}, "Sb": {"Vzz_1e21_V_per_m2": -4.85, "asymmetry": 0.32, "isotope": "121Sb", "quadrupole_coupling_size_MHz": 63.7, "highest_NQR_line_MHz": 18.7}}}, "ground_state": {"method": "r²SCAN+rVV10", "program": "dft", "energy_above_hull_meV_per_atom": 88, "magnetic_order": "ferromagnetic", "kind_of_order_is_decided_in_this_method": false}, "notes_on_the_results": {"notes": ["By Löwdin's projections, Bi1's p orbital along the axis of Vzz holds 1.30 electrons, and the two across it 1.28 each on average; Bi2's p orbital along the axis of Vzz holds 1.30 electrons, and the two across it 1.31 each on average. These counts move charge from anions to cations, so they compare only between sites with like neighbours, and to about 0.03 electron. In our tests an imbalance of under 0.2 electron followed the gradient poorly.", "At Ba1, Ba2, Ba3 and Sb, a coarser mesh of k-points may change the gradient by up to a quarter, or by 0.04 × 10²¹ V/m² where it is small.", "The remaining notes are on the crystal's structure and ground state.", "The magnetic order is undecided, since the lowest states are too close to rank with confidence. DFT often gives a metal weak moments that the real one lacks, so this one's may not be real."]}, "run_times": {"this_property": ["r²SCAN+rVV10 single point with electric field gradients, 2 runs (13 atoms, spin-polarised, 800 eV cutoff): 2.7 min (144 k-points) and 4.3 min (336 k-points) on 16 vCPUs (AMD EPYC).", "r²SCAN+rVV10 single point (13 atoms, 144 k-points, spin-polarised): 69 s on 16 vCPUs (AMD EPYC).", "Together these used 2.2 vCPU-hours."]}}